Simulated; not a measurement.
{"formula": "Sr2TiO3F2", "space_group": "P4/nmm", "property": "large polarons", "method": {"name": "r²SCAN, by Fröhlich's model and Feynman's solution of it, from the band masses, the Born charges and the vibrations at Γ", "program": "dft", "known_error": "In our tests on six simple semiconductors and halides, the electrons' coupling lay within 20% of the value that follows from measurements in five (listed by Devreese, arXiv:cond-mat/0004497) and was half of it in CuCl (whose measured phonon we took from memory), and holes, edges of d or f bands and compounds of Pb, Bi or Po weren't tested."}, "notes": ["Masses are in electron masses, at the polar phonons' energy from each band edge, and α is the Fröhlich coupling. The model leaves out short-range forces, which can trap a carrier whatever its α.", "The remaining notes are on the crystal's structure and ground state.", "The gap in r²SCAN is typically 20 to 30% too narrow, by our tests."], "caution": "Some of these results are doubtful; see the notes after them.", "values": {"electron_frohlich_coupling": 4.42, "electron_polaron_binding_meV": 264, "electron_polaron_mass_m_e": null, "hole_frohlich_coupling": 5.72, "hole_polaron_binding_meV": null, "hole_polaron_mass_m_e": null, "mean_longitudinal_polar_phonon_meV": 58}, "structure": {"origin_choice": 2, "cell": {"a": 3.778, "c": 15.694}, "sites": [["Sr", "2c", 0.25, 0.25, 0.0967], ["Sr", "2c", 0.25, 0.25, 0.3966], ["Ti", "2c", 0.25, 0.25, 0.7372], ["O", "2c", 0.25, 0.25, 0.8484], ["O", "4f", 0.75, 0.25, 0.2948], ["F", "2a", 0.75, 0.25, 0], ["F", "2c", 0.25, 0.25, 0.5566]], "relaxed_in": "r²SCAN", "starting_structure": "a calculated one from the Materials Cloud three-dimensional crystals database, as copied in the data set Massive Atomic Diversity"}, "ground_state": {"method": "r²SCAN", "program": "dft", "energy_above_hull_meV_per_atom": 75, "magnetic_order": "none"}, "notes_on_the_results": {"notes": ["ε∞ is 3.40 and ε₀ is 17.9, and 1/ε∞ − 1/ε₀, as a mean over directions, is 0.236. The longitudinal polar modes that screen most lie between 17 and 87 meV. One mean stands for them only roughly.", "Electrons, at Γ: the conductivity mass is 0.99, and α uses ⟨√m⟩² = 1.3, over 2 bands. Summed over the polar modes, α is 4.42, and with a mean phonon of 56 meV the length √(ħ/2mω) is 7.2 Å. The polaron is bound by 264 meV, and its mass is 9.6. With the band's anisotropy, the coupling is taken to add to the polaron's mass as α = 6.49 would in a round band. The bands' mixing, which is left out, would make the polaron heavier. By direction and band, the masses run from about 0.61 to 20 or more, so one mass stands for them only roughly. The polaron's mass counts as no value, since at so strong a coupling it rises steeply with any error in α, and the carrier may trap itself.", "Holes, at A: the conductivity mass is 1.6, and α uses ⟨√m⟩² = 2.2, over 2 bands. Summed over the polar modes, α is 5.72, and with a mean phonon of 56 meV the length √(ħ/2mω) is 5.6 Å. The polaron is bound by 353 meV, and its mass is 60. With the band's anisotropy, the coupling is taken to add to the polaron's mass as α = 8.28 would in a round band. The bands' mixing, which is left out, would make the polaron heavier. By direction and band, the masses run from about 0.99 to 51 or more, so one mass stands for them only roughly. The polaron's binding and mass count as no value, since so strongly coupled a carrier may well trap itself and hop, which a large polaron's model doesn't describe."]}, "run_times": {"this_property": ["r²SCAN DFPT Γ-point phonons, permittivity and Born charges with their ground state (16 atoms, 36 k-points, further k-points of its own for the field's response): 26 s on 16 vCPUs (AMD EPYC).", "r²SCAN single point with band energies, 2 runs (16 atoms, 36 k-points, bands at 49 k-points): 15 to 18 s each on 4 vCPUs (AMD EPYC).", "Together these used 9.1 vCPU-minutes."]}}